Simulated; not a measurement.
{"formula": "YCu5", "space_group": "F-43m", "property": "relaxed structure and formation energy", "method": {"name": "r²SCAN", "program": "dft", "known_error": "On alloys and other crystals with few anions or none in our tests, it missed measured formation enthalpies by 0.05 eV per atom and volumes by 1.5% on average. Its competing phases and elements may have used any of our builds. Put on one zero, their energies agreed within 0.13 meV per atom in nine of ten, but about one magnetic run in fifty ended in another state."}, "notes": ["A learned potential took the relaxation's first steps, and DFT finished it. No distortion of lower symmetry was looked for, except any that an order of spins or orbitals brings, so the crystal may be unstable against one.", "The hull is built from a list of measured and predicted phases of these elements, in the same method. Most of those were relaxed by a learned potential and then loosely by DFT, which in a few left the potential's cell as it was.", "In our tests the cohesive energies of 22 transition metals missed by 0.4 eV per atom on average, and a compound carries its elements' errors in proportion.", "The states at the Fermi level are averaged over about 0.1 eV.", "A label such as Cu1 counts that element's sites, in the structure's order.", "The formation energy is relative to hcp Y (ferromagnetic in r²SCAN, unlike the real metal; the moments lower that metal by about 40 meV per Y atom) and fcc Cu."], "values": {"formation_energy_eV_per_atom": -0.167, "energy_above_hull_meV_per_atom": 26, "cohesive_energy_eV_per_atom": 4.1, "band_gap_eV": 0.0, "states_at_fermi_level_per_eV_per_atom": 0.57, "unenhanced_sommerfeld_coefficient_mJ_per_K2_per_mol_of_atoms": 1.34, "density_g_per_cm3": 7.95, "volume_Å3_per_atom": 14.16, "magnetic_order": "none", "dimensions_of_bonding": 3, "is_polar": false, "nearest_neighbours_Å": {"Cu–Cu": 2.44, "Y–Cu": 2.9}, "neighbours": {"Y": "16 Cu (12 at 2.90 and 4 at 3.02 Å)", "Cu1": "12 Cu at 2.89 Å and 4 Y at 3.02 Å", "Cu2": "9 Cu (3 at 2.44, 3 at 2.50 and 3 at 2.89 Å) and 3 Y at 2.90 Å [icosahedron]"}, "lowest_mixture_of_other_formulas": [{"formula": "YCu6", "space_group": "Pnma", "share_of_atoms": 0.628, "formation_energy_eV_per_atom": -0.147, "structure_is_by_analogy": true}, {"formula": "Y6Cu23", "space_group": "Fm-3m", "share_of_atoms": 0.372, "formation_energy_eV_per_atom": -0.181, "structure_is_by_analogy": true}], "energy_above_that_mixture_meV_per_atom": -8}, "measured": ["Measured on YCu5 (P6/mmm): volume 14.81 Å³/atom (diffraction)."], "structure": {"cell": {"a": 6.978}, "sites": [["Y", "4a", 0, 0, 0], ["Cu", "4c", 0.25, 0.25, 0.25], ["Cu", "16e", 0.6236, 0.6236, 0.6236]], "relaxed_in": "r²SCAN", "before_relaxation": {"source": "a calculated one from the Alexandria database", "space_group": "F-43m", "cell": {"a": 7.055}, "sites": [["Y", "4a", 0, 0, 0], ["Cu", "4c", 0.25, 0.25, 0.25], ["Cu", "16e", 0.6237, 0.6237, 0.6237]]}}, "notes_on_the_results": {"notes": ["The crystal lies 26 meV per atom above another structure of this formula, a measured one (COD 2106139) in space group P6/mmm. That structure has a formation energy of −0.194 eV per atom and 14.5 Å³ per atom, and is listed with 6 atoms in its primitive cell. On its own mesh of k-points, that structure's gap is zero in r²SCAN.", "The relaxed crystal is itself among the listed phases, one built by analogy with a form of TbCu₅.", "No lower state came from starting with parallel spins. The first, coarse run had moments, which died in the relaxation."]}, "run_times": {"relaxation_and_ground_state": ["The learned potential PET-MAD, first guess at the structure, which DFT may not use (6 atoms): 12 s on 4 vCPUs (AMD EPYC).", "r²SCAN single point, 5 runs (6 atoms): from 5 s (7×7×7 k-mesh, light settings) to 9 s (1,024 k-points) on 4 vCPUs (AMD EPYC), summing to 38 s.", "r²SCAN relaxation, 2 runs (6 atoms, 432 k-points, spin-polarised, 5 steps): 15 to 17 s each on 4 vCPUs (AMD EPYC).", "r²SCAN single point with band energies (6 atoms, 8×8×8 k-mesh, bands at 96 k-points): 13 s on 4 vCPUs (AMD EPYC).", "Together these used 6.3 vCPU-minutes."]}}